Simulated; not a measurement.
{"formula": "Y4SnSb3", "space_group": "Pm-3m", "property": "relaxed structure and formation energy", "method": {"name": "r²SCAN+rVV10", "program": "dft"}, "notes": ["A learned potential took the relaxation's first steps, and DFT finished it. No distortion of lower symmetry was looked for, except any that an order of spins or orbitals brings, so the crystal may be unstable against one.", "The values with spin–orbit coupling rest on a further run, with no atom moved. All the others leave it out.", "The hull is built from a list of measured and predicted phases of these elements, in the same method. Most of those were relaxed by a learned potential and then loosely by DFT, which in a few left the potential's cell as it was.", "In our tests the cohesive energies of 22 transition metals missed by 0.4 eV per atom on average, and a compound carries its elements' errors in proportion.", "The states at the Fermi level are averaged over about 0.1 eV.", "A label such as Y1 counts that element's sites, in the structure's order.", "The formation energy is relative to hcp Y (ferromagnetic in r²SCAN+rVV10, unlike the real metal; the moments lower that metal by about 40 meV per Y atom), grey Sn and rhombohedral Sb.", "Our list of phases has no other structure of this formula, so none was compared."], "values": {"formation_energy_eV_per_atom": -1.212, "energy_above_hull_meV_per_atom": 65, "cohesive_energy_eV_per_atom": 4.87, "band_gap_eV": 0.0, "states_at_fermi_level_per_eV_per_atom": 0.29, "unenhanced_sommerfeld_coefficient_mJ_per_K2_per_mol_of_atoms": 0.68, "density_g_per_cm3": 5.89, "volume_Å3_per_atom": 29.6, "magnetic_order": "none", "formation_energy_with_spin_orbit_eV_per_atom": -1.216, "band_gap_with_spin_orbit_eV": 0.0, "states_at_fermi_level_with_spin_orbit_per_eV_per_atom": 0.29, "dimensions_of_bonding": 3, "is_polar": false, "nearest_neighbours_Å": {"Y–Sb": 3.09, "Y–Sn": 3.09}, "neighbours": {"Y1": "6 Sb at 3.09 Å [octahedron]", "Y2": "2 Sn at 3.09 Å and 4 Sb at 3.09 Å", "Sn": "6 Y at 3.09 Å [octahedron]", "Sb": "6 Y at 3.09 Å [octahedron]"}, "lowest_mixture_of_other_formulas": [{"formula": "YSb", "space_group": "Fm-3m", "share_of_atoms": 0.75, "formation_energy_eV_per_atom": -1.405, "structure_is_from": "the Materials Project"}, {"formula": "YSn", "space_group": "Cmcm", "share_of_atoms": 0.25, "formation_energy_eV_per_atom": -0.891, "structure_is_by_analogy": true}], "energy_above_that_mixture_meV_per_atom": 65}, "structure": {"cell": {"a": 6.187}, "sites": [["Y", "1a", 0, 0, 0], ["Y", "3c", 0, 0.5, 0.5], ["Sn", "1b", 0.5, 0.5, 0.5], ["Sb", "3d", 0.5, 0, 0]], "relaxed_in": "r²SCAN+rVV10", "before_relaxation": {"source": "a calculated one from the Alexandria database", "space_group": "Pm-3m", "cell": {"a": 6.215}, "sites": [["Y", "1a", 0, 0, 0], ["Y", "3c", 0, 0.5, 0.5], ["Sn", "1b", 0.5, 0.5, 0.5], ["Sb", "3d", 0.5, 0, 0]]}}, "notes_on_the_results": {"notes": ["No lower state came from starting with parallel or opposed spins."], "on_the_method": {"known_error": "On compounds with a large volume per atom in our tests, it missed measured formation enthalpies by 0.06 eV per atom and volumes by 1.7% on average. Its competing phases and elements may have used any of our builds. Put on one zero, their energies agreed within 0.13 meV per atom in nine of ten, but about one magnetic run in fifty ended in another state."}}, "run_times": {"relaxation_and_ground_state": ["The learned potential PET-MAD, first guess at the structure, which DFT may not use (8 atoms): 10 s on 4 vCPUs (AMD EPYC).", "r²SCAN+rVV10 single point, 7 runs: from 7 s (8 atoms, 128 k-points, light settings) to 27 s (16 atoms, 4×4×4 k-mesh, spin-polarised, light settings) on 4 vCPUs, summing to 80 s.", "r²SCAN+rVV10 single point (16 atoms, 64 k-points, spin-polarised, light settings): 13 s on 16 vCPUs (Intel Xeon).", "r²SCAN+rVV10 relaxation (8 atoms, 256 k-points, 4 steps): 10 s on 16 vCPUs (Intel Xeon).", "r²SCAN+rVV10 single point with band energies (8 atoms, 256 k-points, bands at 44 k-points): 11 s on 4 vCPUs (Intel Xeon).", "r²SCAN+rVV10 single point with density of states (8 atoms, 5×5×5 k-mesh, 10×10×10 k-mesh for the density of states): 17 s on 4 vCPUs (AMD EPYC).", "r²SCAN+rVV10+SOC single point with density of states (8 atoms, 5×5×5 k-mesh, 10×10×10 k-mesh for the density of states): 25 s on 16 vCPUs (AMD EPYC).", "Together these used 21 vCPU-minutes."]}}